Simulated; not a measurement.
{"formula": "InSbS4", "space_group": "P2/m", "property": "infrared spectrum", "method": {"name": "r²SCAN+rVV10, from the harmonic vibrations at Γ and the Born charges, with the response to a field in r²SCAN", "program": "dft", "known_error": "In our tests of r²SCAN on 200 measured infrared and Raman lines of 41 crystals, half of the frequencies were within 1.6% and nine in ten within 7%, soft ones worst, but no intensity was compared with a measurement."}, "notes": ["By symmetry, the optical modes are 4Ag + 2Bg, seen in Raman spectra alone; and 3Au + 6Bu, seen in infrared spectra alone.", "Only a few kinds of bond are examined in naming a mode's motion, so it may also stretch others.", "The lines are at their harmonic, transverse frequencies. Stability away from Γ wasn't calculated. Intensities are areas, averaged over directions and for a mole of the formula as it's written. A relative one has the largest as 100, and is null where symmetry forbids the line. Brackets give the direction of the field that is absorbed. Only the main shares of the kinetic energy are given.", "The values leave out spin–orbit coupling.", "The remaining notes are on the crystal's structure and ground state.", "Without spin–orbit coupling, a narrow gap in r²SCAN+rVV10 of a compound of Sb, Te, Hg or Tl can be too wide as well as too narrow."], "structure": {"cell": {"a": 6.381, "b": 3.666, "c": 5.909, "beta": 89.8}, "sites": [["In", "1a", 0, 0, 0], ["Sb", "1e", 0.5, 0.5, 0], ["S", "2m", 0.3423, 0, 0.251], ["S", "2n", 0.1817, 0.5, 0.7544]], "relaxed_in": "r²SCAN+rVV10", "starting_structure": "a calculated one from the Alexandria database"}, "values": {"infrared_active_lines": 9, "strongest_line_cm-1": 193, "its_intensity_km_per_mol": 1150, "total_intensity_km_per_mol": 2309, "highest_polar_longitudinal_frequency_cm-1": 353, "lines": [{"frequency_cm-1": 73, "symmetry": "Bu (⊥ b)", "relative_intensity": 0, "raman_active": false, "kinetic_energy": "In 50%, Sb 36%"}, {"frequency_cm-1": 94, "symmetry": "Au (∥ b)", "relative_intensity": 0, "raman_active": false, "kinetic_energy": "In 46%, Sb 42%"}, {"frequency_cm-1": 163, "symmetry": "Bu (⊥ b)", "relative_intensity": 10, "raman_active": false, "kinetic_energy": "In 56%, S 25%, Sb 19%"}, {"frequency_cm-1": 180, "symmetry": "Bg", "relative_intensity": null, "raman_active": true, "kinetic_energy": "S 100%", "motion": "stretches In–S"}, {"frequency_cm-1": 193, "symmetry": "Au (∥ b)", "relative_intensity": 100, "raman_active": false, "kinetic_energy": "S 65%, Sb 22%", "motion": "stretches Sb–S"}, {"frequency_cm-1": 200, "symmetry": "Ag", "relative_intensity": null, "raman_active": true, "kinetic_energy": "S 100%", "motion": "stretches In–S"}, {"frequency_cm-1": 210, "symmetry": "Bg", "relative_intensity": null, "raman_active": true, "kinetic_energy": "S 100%", "motion": "stretches Sb–S"}, {"frequency_cm-1": 213, "symmetry": "Bu (⊥ b)", "relative_intensity": 72, "raman_active": false, "kinetic_energy": "S 67%, Sb 27%", "motion": "stretches In–S"}, {"frequency_cm-1": 242, "symmetry": "Au (∥ b)", "relative_intensity": 0, "raman_active": false, "kinetic_energy": "S 87%", "motion": "stretches In–S"}, {"frequency_cm-1": 268, "symmetry": "Ag", "relative_intensity": null, "raman_active": true, "kinetic_energy": "S 100%", "motion": "stretches Sb–S"}, {"frequency_cm-1": 279, "symmetry": "Bu (⊥ b)", "relative_intensity": 1, "raman_active": false, "kinetic_energy": "S 83%", "motion": "stretches In–S"}, {"frequency_cm-1": 299, "symmetry": "Ag", "relative_intensity": null, "raman_active": true, "kinetic_energy": "S 100%", "motion": "stretches In–S"}, {"frequency_cm-1": 312, "symmetry": "Bu (⊥ b)", "relative_intensity": 6, "raman_active": false, "kinetic_energy": "S 78%, Sb 17%", "motion": "stretches Sb–S"}, {"frequency_cm-1": 313, "symmetry": "Ag", "relative_intensity": null, "raman_active": true, "kinetic_energy": "S 100%", "motion": "stretches Sb–S"}, {"frequency_cm-1": 342, "symmetry": "Bu (⊥ b)", "relative_intensity": 11, "raman_active": false, "kinetic_energy": "S 64%, Sb 30%", "motion": "stretches Sb–S"}]}, "ground_state": {"method": "r²SCAN+rVV10", "program": "dft", "energy_above_hull_meV_per_atom": 66, "magnetic_order": "none"}, "notes_on_the_results": {"notes": ["The Born charges, as means over directions and each element's atoms, are 3.31 for In, 4.24 for Sb and −1.89 for S. A line's dipole needn't follow from the mean Born charges, since their principal values run from 1.59 to 4.52 for In, from 2.01 to 6.04 for Sb and from −2.68 to −0.65 for S."]}, "run_times": {"this_property": ["r²SCAN+rVV10 finite-difference Γ-point phonons with their ground state (6 atoms, 168 k-points): 94 s on 4 vCPUs (Intel Xeon Platinum 8488C).", "r²SCAN DFPT permittivity and Born charges with their ground state (6 atoms, 168 k-points, further k-points of its own for the field's response): 3.1 min on 4 vCPUs (Intel Xeon).", "Together these used 19 vCPU-minutes."]}}